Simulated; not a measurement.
{"material": "amorphous Al₀.₉Mg₀.₁O₁.₄₅ on monolayer MoSe₂", "family": "amorphous insulators on monolayer channels", "design": {"channel": "MoSe2", "host": "Al", "guest": "Mg", "share": 0.1, "nitrogen": 0}, "what": "one periodic stack of amorphous Al₀.₉Mg₀.₁O₁.₄₅ and monolayer MoSe₂, with two interfaces", "formula": "Al54Mg6Mo12H8O91Se24", "method": "A stack is periodic, with one perfect trigonal prismatic sheet of 12 formula units between the two faces of a film of the insulator. The film was melted and quenched alone by the learned potential PET-MAD, with every mass set to 25 u, and four hydrogens on each face, which extra anions balance (two H₂O in an oxide). Restraints kept it within 21 Å, the anions apart, and each hydrogen on an anion near its face. That potential, with D3's dispersion, laid the sheet on the film and set the stack's height. Then r²SCAN+rVV10 relaxed its atoms for up to about eight steps at Γ, and r²SCAN at one other k-point lined up the sheet and the film's middle by the potentials at their atoms. The insulator's edges are medians over 6 cells of the glass alone, which PET-MAD quenched and r²SCAN relaxed. They are from PBE0 with 1/ε∞ of exact exchange, in one snapshot of PET-MAD's zero-point and 300 K vibrations. The sheet is cut from the 2H crystal, as r²SCAN+rVV10 relaxes that. Its edges are the free sheet's in HSE06, each moved as spin–orbit coupling moves r²SCAN's. The code is our DFT code, but for the crystal, the spin–orbit shifts and the glass's ε∞, which are VASP's.", "check_against_measurements": {"summary": "This method failed its check, against 20 barriers for holes by photoemission on MoS₂ and WS₂ of one or more layers. A change of insulator was 1.31 eV off (root mean square), where 0.5 was allowed and predicting no change gives 1.28. The values were 1.0 eV off, and the worst, one each of TiO₂ and ZnO, 2.5 eV. Three changes of channel on silica were 0.95 eV off, against 0.57. Six conduction edges by internal photoemission were from 0.4 eV too low to 1.4 eV too high. These figures are from before hydrogen was tethered to the anions in the melt. The channel's gap, which the barrier for electrons subtracts, is unchecked, as are the density, the permittivity and the bonds.", "properties": {}}, "caveats": ["The barriers rest on the dipoles of the film's faces, which the potential and the assumed amount of hydrogen set, and the standard errors leave that out. The potential feels no long-range field, and nothing keeps a film unpolarised. So a stack's barriers are for the film's middle, between faces whose own can differ by 2 eV. An insulator that is grown on a sheet may meet it quite differently, and its screening of the sheet's gap isn't included.", "A stack has a gap if r²SCAN gives it over 0.3 eV at its one k-point. The others are averaged in, and the mean is unsound if they are the majority.", "By our own rule, a cell is partly crystallised if its cations' strongest Bragg peak is over half a perfect crystal's. Glassy ones have 0.15 to 0.4 of it, and some lie between.", "The hybrid's gaps of these glasses can miss those of real films by about 2 eV either way. Silica's is 9.9 eV against a measured 8.9 (Afanas'ev and Stesmans, 2000).", "The quick quench leaves defects in some films, such as molecules of water, or silicon with under four anions."], "this_stack": {"electron_barrier_ev": 2.32, "hole_barrier_ev": 2.963, "r2scan_gap_at_one_k_point_ev": 1.982}, "mean_of_all_stacks": {"electron_barrier_ev": 1.892, "hole_barrier_ev": 3.392, "percent_with_a_gap": 100.0}, "partly_crystallised": false, "strongest_bragg_peak_of_the_cations": 0.268, "closest_pair_across_without_hydrogen": {"atoms": "Se–O", "angstrom": 2.85}, "hydrogens_on_no_anion": 0, "oxygens_with_two_or_more_hydrogens": 0, "quench_ps": 14.7, "structure_from_learned_potential": {"lattice_angstrom": [[11.46, 0.0, 0.0], [-5.73, 9.924, 0.0], [0.0, 0.0, 26.35]], "sites_fractional": [["Mo", 0.1458, 0.6667, 0.0572], ["Se", 0.8111, 0.332, 0.9945], ["Se", 0.8133, 0.3343, 0.1204], ["Mo", 0.3127, 0.0014, 0.0583], ["Se", 0.9799, 0.6663, 0.994], ["Se", 0.9783, 0.6685, 0.1188], ["Mo", 0.1463, 0.1662, 0.057], ["Se", 0.8116, 0.8327, 0.9939], ["Se", 0.8129, 0.8326, 0.1199], ["Mo", 0.3128, 0.4987, 0.0569], ["Se", 0.9784, 0.1659, 0.9942], ["Se", 0.9785, 0.1651, 0.119], ["Mo", 0.4801, 0.833, 0.0579], ["Se", 0.1444, 0.4983, 0.995], ["Se", 0.1464, 0.499, 0.1192], ["Mo", 0.4788, 0.3334, 0.0579], ["Se", 0.1477, 0.0004, 0.9941], ["Se", 0.144, 0.9997, 0.1201], ["Mo", 0.6463, 0.6664, 0.0573], ["Se", 0.3132, 0.3325, 0.9943], ["Se", 0.3115, 0.333, 0.1201], ["Mo", 0.8119, 0.998, 0.0573], ["Se", 0.4795, 0.6669, 0.9946], ["Se", 0.4791, 0.6651, 0.1201], ["Mo", 0.6458, 0.1661, 0.0579], ["Se", 0.3142, 0.836, 0.9959], ["Se", 0.3121, 0.8327, 0.1205], ["Mo", 0.8124, 0.5002, 0.057], ["Se", 0.4794, 0.1671, 0.9957], ["Se", 0.4799, 0.1676, 0.121], ["Mo", 0.9789, 0.834, 0.0565], ["Se", 0.6451, 0.4991, 0.9945], ["Se", 0.6466, 0.5004, 0.1202], ["Mo", 0.9784, 0.3322, 0.0572], ["Se", 0.6456, 0.9992, 0.9954], ["Se", 0.6465, 0.9994, 0.1207], ["Al", 0.2669, 0.9386, 0.4063], ["O", 0.1129, 0.9331, 0.8274], ["O", 0.3357, 0.3488, 0.5644], ["O", 0.2857, 0.9349, 0.5502], ["O", 0.6017, 0.1377, 0.4222], ["O", 0.531, 0.84, 0.7154], ["Al", 0.9925, 0.416, 0.4085], ["Al", 0.3759, 0.4461, 0.8029], ["Al", 0.5128, 0.1328, 0.76], ["Al", 0.7495, 0.8802, 0.4111], ["O", 0.9406, 0.8241, 0.7385], ["Al", 0.1122, 0.1995, 0.2789], ["O", 0.2881, 0.424, 0.8666], ["O", 0.8462, 0.6329, 0.4704], ["O", 0.7855, 0.9374, 0.5598], ["Mg", 0.8308, 0.0932, 0.8394], ["O", 0.3491, 0.3015, 0.6815], ["Al", 0.9716, 0.8252, 0.6017], ["O", 0.1353, 0.4169, 0.5136], ["Al", 0.6368, 0.9264, 0.5746], ["O", 0.6008, 0.2939, 0.3363], ["O", 0.9142, 0.4588, 0.7733], ["O", 0.3537, 0.1274, 0.4031], ["O", 0.3443, 0.0488, 0.7751], ["O", 0.8994, 0.2943, 0.4573], ["Al", 0.0893, 0.8901, 0.3035], ["O", 0.8119, 0.2632, 0.6992], ["O", 0.304, 0.8166, 0.3779], ["O", 0.0248, 0.1709, 0.5217], ["O", 0.0079, 0.0865, 0.8501], ["Al", 0.9918, 0.163, 0.3771], ["O", 0.2759, 0.2579, 0.7966], ["Al", 0.2717, 0.7277, 0.3187], ["O", 0.052, 0.5801, 0.4243], ["O", 0.9235, 0.7499, 0.2886], ["O", 0.5497, 0.7514, 0.6028], ["O", 0.9717, 0.1199, 0.3146], ["Al", 0.4164, 0.8191, 0.4291], ["O", 0.8475, 0.2737, 0.8658], ["O", 0.826, 0.6406, 0.8014], ["O", 0.1703, 0.5459, 0.3154], ["O", 0.569, 0.8361, 0.4007], ["O", 0.6708, 0.3902, 0.8625], ["O", 0.1218, 0.7449, 0.7871], ["O", 0.1446, 0.573, 0.7095], ["Al", 0.139, 0.0945, 0.8068], ["O", 0.317, 0.3572, 0.4605], ["Al", 0.9553, 0.3636, 0.8169], ["Al", 0.2068, 0.4703, 0.6967], ["Al", 0.2082, 0.2967, 0.5173], ["Al", 0.9215, 0.9905, 0.5216], ["Al", 0.7876, 0.71, 0.34], ["Al", 0.2377, 0.4491, 0.3446], ["Al", 0.6862, 0.8598, 0.7211], ["O", 0.5575, 0.5089, 0.6349], ["Mg", 0.0325, 0.4321, 0.2645], ["O", 0.1465, 0.0498, 0.2674], ["O", 0.6652, 0.6838, 0.4001], ["O", 0.059, 0.7423, 0.6105], ["Al", 0.2738, 0.5724, 0.8573], ["O", 0.7884, 0.6909, 0.5869], ["O", 0.5441, 0.4848, 0.7859], ["Al", 0.2572, 0.9075, 0.8111], ["O", 0.0526, 0.584, 0.2183], ["O", 0.0174, 0.9149, 0.5433], ["Al", 0.5368, 0.2335, 0.396], ["Al", 0.6791, 0.2447, 0.8667], ["O", 0.6444, 0.9147, 0.8488], ["Al", 0.689, 0.2871, 0.5578], ["O", 0.2951, 0.4453, 0.7458], ["O", 0.8772, 0.9133, 0.4604], ["O", 0.6971, 0.7729, 0.7752], ["O", 0.9391, 0.2237, 0.7845], ["O", 0.091, 0.3467, 0.3856], ["O", 0.247, 0.3297, 0.3078], ["Al", 0.692, 0.5534, 0.4271], ["O", 0.6115, 0.3039, 0.7442], ["Al", 0.9921, 0.6444, 0.2692], ["Al", 0.7727, 0.6815, 0.7377], ["Al", 0.5144, 0.7114, 0.3467], ["O", 0.7047, 0.4481, 0.5494], ["Al", 0.2634, 0.1963, 0.4335], ["O", 0.7814, 0.562, 0.3662], ["O", 0.1279, 0.9205, 0.3666], ["O", 0.7614, 0.533, 0.7022], ["O", 0.2708, 0.6554, 0.5662], ["Al", 0.2086, 0.595, 0.5055], ["O", 0.8441, 0.3319, 0.3712], ["O", 0.2811, 0.6663, 0.9082], ["O", 0.5231, 0.0754, 0.6987], ["O", 0.8213, 0.0697, 0.4019], ["Mg", 0.4953, 0.3494, 0.5071], ["Al", 0.3791, 0.4034, 0.6265], ["O", 0.3447, 0.8087, 0.6374], ["O", 0.6099, 0.1226, 0.8105], ["O", 0.8887, 0.4786, 0.2876], ["O", 0.108, 0.8691, 0.4546], ["O", 0.1223, 0.5078, 0.8209], ["Al", 0.9713, 0.9684, 0.7034], ["O", 0.6486, 0.712, 0.3068], ["O", 0.3471, 0.6645, 0.4635], ["Al", 0.7682, 0.4117, 0.3368], ["Mg", 0.5319, 0.4049, 0.7149], ["O", 0.7167, 0.7465, 0.6839], ["O", 0.5872, 0.1044, 0.9052], ["Al", 0.5349, 0.9853, 0.857], ["O", 0.828, 0.2657, 0.5556], ["Al", 0.9214, 0.2001, 0.7193], ["Al", 0.4841, 0.9199, 0.6723], ["O", 0.0677, 0.2911, 0.2326], ["O", 0.1093, 0.6752, 0.5166], ["O", 0.0885, 0.2908, 0.6945], ["Al", 0.9587, 0.2858, 0.5176], ["O", 0.9872, 0.9469, 0.642], ["O", 0.3713, 0.9342, 0.4575], ["Al", 0.2223, 0.2637, 0.7281], ["Al", 0.1733, 0.966, 0.5152], ["O", 0.4235, 0.6298, 0.8213], ["Al", 0.6726, 0.5218, 0.8323], ["Al", 0.7821, 0.3958, 0.7286], ["Mg", 0.4408, 0.5581, 0.4462], ["Al", 0.7653, 0.1864, 0.4142], ["Al", 0.2042, 0.768, 0.5804], ["Al", 0.4495, 0.0152, 0.5156], ["O", 0.6303, 0.0167, 0.6295], ["O", 0.4307, 0.758, 0.3036], ["Al", 0.3746, 0.6786, 0.6158], ["O", 0.8414, 0.018, 0.7135], ["Mg", 0.7227, 0.4897, 0.6245], ["Al", 0.6519, 0.6871, 0.6234], ["Al", 0.596, 0.7486, 0.8286], ["Al", 0.743, 0.6043, 0.525], ["O", 0.1001, 0.09, 0.7413], ["O", 0.531, 0.19, 0.5278], ["Al", 0.6681, 0.1704, 0.6591], ["O", 0.8779, 0.872, 0.3681], ["O", 0.3922, 0.5573, 0.3737], ["O", 0.5419, 0.9389, 0.5279], ["Al", 0.0191, 0.6788, 0.4645], ["O", 0.5957, 0.5663, 0.4919], ["O", 0.666, 0.2973, 0.6257], ["O", 0.0962, 0.1134, 0.4105], ["O", 0.3186, 0.5188, 0.644], ["Al", 0.0903, 0.5873, 0.7671], ["O", 0.5771, 0.3772, 0.4347], ["O", 0.2397, 0.133, 0.4969], ["Al", 0.9905, 0.7825, 0.7949], ["Al", 0.0107, 0.9315, 0.4133], ["O", 0.6492, 0.6487, 0.8689], ["O", 0.3632, 0.8788, 0.8483], ["O", 0.159, 0.7818, 0.2876], ["H", 0.2378, 0.0851, 0.2554], ["H", 0.649, 0.7391, 0.2722], ["H", 0.0166, 0.2454, 0.2026], ["H", 0.1354, 0.6463, 0.2017], ["H", 0.3053, 0.7561, 0.8958], ["H", 0.2179, 0.3347, 0.8753], ["H", 0.0049, 0.0325, 0.8788], ["H", 0.6236, 0.6331, 0.9042]]}, "structure_after_r2scan": {"lattice_angstrom": [[11.46, 0.0, 0.0], [-5.73, 9.924, 0.0], [0.0, 0.0, 26.35]], "sites_fractional": [["Mo", 0.0937, 0.6347, 0.0566], ["Se", 0.7592, 0.3006, 0.9941], ["Se", 0.7616, 0.3023, 0.12], ["Mo", 0.2611, 0.9702, 0.058], ["Se", 0.9273, 0.6349, 0.9932], ["Se", 0.9267, 0.6353, 0.1193], ["Mo", 0.0938, 0.1348, 0.0568], ["Se", 0.76, 0.8014, 0.9941], ["Se", 0.7613, 0.8013, 0.1204], ["Mo", 0.2611, 0.4677, 0.0563], ["Se", 0.9258, 0.1337, 0.9936], ["Se", 0.9267, 0.135, 0.1194], ["Mo", 0.4276, 0.8008, 0.0579], ["Se", 0.0939, 0.4681, 0.9932], ["Se", 0.0947, 0.4674, 0.1187], ["Mo", 0.4273, 0.301, 0.0571], ["Se", 0.0952, 0.9688, 0.9939], ["Se", 0.0929, 0.9685, 0.1203], ["Mo", 0.5943, 0.6344, 0.0577], ["Se", 0.2607, 0.3003, 0.9936], ["Se", 0.2606, 0.3013, 0.1199], ["Mo", 0.7594, 0.9671, 0.0574], ["Se", 0.4297, 0.636, 0.9944], ["Se", 0.4265, 0.6329, 0.1205], ["Mo", 0.5938, 0.1341, 0.0574], ["Se", 0.2619, 0.8049, 0.9955], ["Se", 0.26, 0.8012, 0.1203], ["Mo", 0.7608, 0.4684, 0.0567], ["Se", 0.4279, 0.1343, 0.9942], ["Se", 0.4283, 0.1361, 0.1208], ["Mo", 0.9275, 0.8018, 0.0567], ["Se", 0.5937, 0.4682, 0.9939], ["Se", 0.5944, 0.4675, 0.1203], ["Mo", 0.9271, 0.3017, 0.0564], ["Se", 0.5926, 0.9664, 0.9947], ["Se", 0.594, 0.9678, 0.1209], ["Al", 0.2802, 0.9479, 0.4056], ["O", 0.1247, 0.9394, 0.8281], ["O", 0.3487, 0.3568, 0.5647], ["O", 0.2988, 0.9418, 0.5498], ["O", 0.6161, 0.1471, 0.4225], ["O", 0.5425, 0.8461, 0.716], ["Al", 0.006, 0.4236, 0.4071], ["Al", 0.3883, 0.4536, 0.8036], ["Al", 0.5241, 0.1389, 0.7605], ["Al", 0.7622, 0.8876, 0.4109], ["O", 0.9526, 0.8302, 0.7392], ["Al", 0.123, 0.2069, 0.2764], ["O", 0.3041, 0.4328, 0.8677], ["O", 0.8599, 0.64, 0.4712], ["O", 0.7992, 0.9454, 0.5607], ["Mg", 0.8433, 0.0996, 0.8414], ["O", 0.3611, 0.3085, 0.6821], ["Al", 0.9852, 0.8321, 0.6018], ["O", 0.1492, 0.4247, 0.5134], ["Al", 0.6499, 0.9335, 0.5751], ["O", 0.6129, 0.3019, 0.3365], ["O", 0.9252, 0.4642, 0.774], ["O", 0.3673, 0.1363, 0.4035], ["O", 0.3559, 0.0539, 0.776], ["O", 0.9152, 0.3009, 0.456], ["Al", 0.0986, 0.9005, 0.3032], ["O", 0.8229, 0.2693, 0.7], ["O", 0.3166, 0.8257, 0.377], ["O", 0.0379, 0.1785, 0.5221], ["O", 0.02, 0.0924, 0.8509], ["Al", 0.0058, 0.1707, 0.3765], ["O", 0.2882, 0.2652, 0.7974], ["Al", 0.2821, 0.7384, 0.3173], ["O", 0.0612, 0.5874, 0.4221], ["O", 0.9331, 0.7579, 0.2893], ["O", 0.5624, 0.7584, 0.6033], ["O", 0.9888, 0.1225, 0.3148], ["Al", 0.4279, 0.8269, 0.4282], ["O", 0.8587, 0.2799, 0.8669], ["O", 0.8375, 0.6476, 0.8022], ["O", 0.1815, 0.5566, 0.3134], ["O", 0.5806, 0.8434, 0.3994], ["O", 0.6823, 0.3971, 0.8634], ["O", 0.1332, 0.7504, 0.788], ["O", 0.157, 0.5803, 0.71], ["Al", 0.1517, 0.1012, 0.8076], ["O", 0.3306, 0.3656, 0.4604], ["Al", 0.9661, 0.3689, 0.8178], ["Al", 0.2188, 0.4774, 0.6974], ["Al", 0.2216, 0.3041, 0.5173], ["Al", 0.9344, 0.9978, 0.522], ["Al", 0.7981, 0.7168, 0.3409], ["Al", 0.2495, 0.4593, 0.3418], ["Al", 0.698, 0.8664, 0.7217], ["O", 0.5699, 0.5159, 0.6353], ["Mg", 0.0438, 0.443, 0.262], ["O", 0.1538, 0.0561, 0.2645], ["O", 0.6787, 0.6914, 0.4012], ["O", 0.0717, 0.7478, 0.6095], ["Al", 0.2845, 0.5781, 0.8578], ["O", 0.8016, 0.6978, 0.5878], ["O", 0.5565, 0.4925, 0.7866], ["Al", 0.2682, 0.9125, 0.812], ["O", 0.0603, 0.597, 0.2174], ["O", 0.03, 0.9215, 0.5433], ["Al", 0.5503, 0.2422, 0.3965], ["Al", 0.6906, 0.2516, 0.8675], ["O", 0.6558, 0.9218, 0.8505], ["Al", 0.7016, 0.2943, 0.5579], ["O", 0.3076, 0.4527, 0.7464], ["O", 0.89, 0.9226, 0.4605], ["O", 0.709, 0.7806, 0.7761], ["O", 0.9481, 0.2284, 0.7852], ["O", 0.1046, 0.3552, 0.3831], ["O", 0.2576, 0.3444, 0.302], ["Al", 0.7058, 0.5614, 0.4279], ["O", 0.6225, 0.3099, 0.7448], ["Al", 0.0024, 0.6538, 0.2699], ["Al", 0.7841, 0.6881, 0.7389], ["Al", 0.5239, 0.722, 0.3446], ["O", 0.7161, 0.4551, 0.5497], ["Al", 0.2765, 0.2044, 0.434], ["O", 0.7938, 0.5695, 0.3667], ["O", 0.1415, 0.9317, 0.3661], ["O", 0.7727, 0.5394, 0.7032], ["O", 0.2858, 0.6634, 0.5658], ["Al", 0.2236, 0.6027, 0.5053], ["O", 0.8566, 0.3385, 0.3704], ["O", 0.2784, 0.6652, 0.909], ["O", 0.5346, 0.0817, 0.6992], ["O", 0.834, 0.0767, 0.4004], ["Mg", 0.5104, 0.359, 0.5079], ["Al", 0.3913, 0.4102, 0.627], ["O", 0.3571, 0.8157, 0.6374], ["O", 0.6209, 0.129, 0.8112], ["O", 0.8993, 0.4869, 0.2872], ["O", 0.1205, 0.877, 0.4543], ["O", 0.1339, 0.5118, 0.8208], ["Al", 0.9848, 0.9747, 0.704], ["O", 0.6606, 0.7213, 0.3072], ["O", 0.3602, 0.6725, 0.4625], ["Al", 0.7805, 0.4194, 0.3369], ["Mg", 0.5438, 0.4117, 0.7155], ["O", 0.7285, 0.7528, 0.6848], ["O", 0.5969, 0.1121, 0.906], ["Al", 0.5454, 0.992, 0.8581], ["O", 0.8423, 0.2758, 0.5548], ["Al", 0.9326, 0.2058, 0.7199], ["Al", 0.4956, 0.9262, 0.6729], ["O", 0.0641, 0.2899, 0.2314], ["O", 0.1241, 0.6823, 0.5154], ["O", 0.1001, 0.2978, 0.6955], ["Al", 0.9727, 0.2938, 0.517], ["O", 0.0031, 0.9532, 0.6428], ["O", 0.3843, 0.942, 0.4571], ["Al", 0.2344, 0.2709, 0.729], ["Al", 0.1858, 0.9729, 0.5152], ["O", 0.4351, 0.6383, 0.8221], ["Al", 0.6844, 0.5289, 0.8333], ["Al", 0.7931, 0.4019, 0.7296], ["Mg", 0.4559, 0.5672, 0.4445], ["Al", 0.7787, 0.1936, 0.4134], ["Al", 0.2178, 0.7747, 0.5798], ["Al", 0.4626, 0.0223, 0.5154], ["O", 0.6424, 0.0231, 0.6301], ["O", 0.4409, 0.7684, 0.3015], ["Al", 0.387, 0.6854, 0.6162], ["O", 0.8543, 0.0237, 0.7136], ["Mg", 0.7356, 0.4965, 0.625], ["Al", 0.6647, 0.6941, 0.6242], ["Al", 0.6078, 0.7564, 0.8295], ["Al", 0.7564, 0.6122, 0.5256], ["O", 0.1123, 0.0972, 0.7421], ["O", 0.5435, 0.1969, 0.5281], ["Al", 0.6795, 0.1766, 0.6597], ["O", 0.8902, 0.8791, 0.3685], ["O", 0.4034, 0.5668, 0.3716], ["O", 0.5554, 0.9468, 0.5284], ["Al", 0.0326, 0.6863, 0.4638], ["O", 0.6097, 0.5747, 0.4922], ["O", 0.6788, 0.3039, 0.6258], ["O", 0.1094, 0.1224, 0.4109], ["O", 0.3302, 0.5254, 0.6444], ["Al", 0.1014, 0.5929, 0.7677], ["O", 0.5909, 0.3854, 0.4354], ["O", 0.2514, 0.14, 0.4971], ["Al", 0.0024, 0.7887, 0.7958], ["Al", 0.0237, 0.9402, 0.4133], ["O", 0.6602, 0.6554, 0.8693], ["O", 0.3737, 0.8843, 0.8498], ["O", 0.1693, 0.7922, 0.2874], ["H", 0.2324, 0.0781, 0.2442], ["H", 0.6656, 0.7492, 0.2724], ["H", 0.9938, 0.2317, 0.2081], ["H", 0.1409, 0.6609, 0.1999], ["H", 0.3059, 0.7564, 0.8973], ["H", 0.2364, 0.3438, 0.8779], ["H", 0.0167, 0.0375, 0.8793], ["H", 0.6445, 0.6467, 0.9054]]}, "definitions": "The barrier for holes is the channel's valence edge less the insulator's, and that for electrons is the insulator's conduction edge less the channel's. By our own rule, the glass's valence edge passes over one filled level for every 20 anions, which in oxides usually puts it 0.2 to 0.7 eV under the highest, and with nitrogen can put it further. Its conduction edge passes over up to as many empty levels that are spread over fewer than ten atoms.", "run_times": ["r²SCAN and HSE06 on the channel in our DFT code, 2 runs (3 to 12 atoms): 10 to 58 s each on 16 vCPUs (AMD EPYC).", "melt, quench and vibrations of the glass with PET-MAD, 6 runs (125 atoms): 3,907 to 4,171 s each on 4 vCPUs (AMD EPYC).", "r²SCAN relaxation of the glass in our DFT code, 6 runs (125 atoms): 93 to 195 s each on 16 vCPUs (AMD EPYC).", "levels of the glass in our DFT code, once with HSE06 and twice with dielectric-dependent PBE0, 6 runs (125 atoms): 194 to 330 s each on 16 vCPUs (AMD EPYC).", "melt and quench of the film with PET-MAD, 16 runs (159 atoms): 2,422 to 4,992 s each on 4 vCPUs (AMD EPYC).", "relaxation of the sheet on the film with PET-MAD and D3, 16 runs (195 atoms): 284 to 959 s each on 4 vCPUs (AMD EPYC, Intel Xeon).", "r²SCAN+rVV10 relaxation of the stack in our DFT code, 16 runs (195 atoms): 62 to 202 s each on 16 vCPUs (AMD EPYC, Intel Xeon)."]}